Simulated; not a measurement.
{"formula": "Al2O3", "space_group": "R-3c", "property": "the elastic constants, and the bulk, shear and Young's moduli, in a hybrid", "method": {"name": "small strains in a hybrid, starting from the crystal as relaxed in r²SCAN0", "program": "dft", "run_in": "r²SCAN0", "as_run": ["The DFT code strained the relaxed crystal in r²SCAN0. Its stresses are corrected for a coarse k-mesh by runs of r²SCAN."], "in_general": "The crystal is strained slightly along each independent direction, in the hybrid that relaxed it and its own magnetic order. Each cell's atoms are relaxed on a coarse k-mesh, and r²SCAN's change of stress on a fine one corrects for that, except in a magnetic or correlated insulator, or where a strain nearly closes r²SCAN's gap. The moduli are Hill's means at 0 K. The DFT code relaxes the crystal and each strained cell's atoms, and gives the stresses. Our own scripts combine them and fit the constants."}, "notes": ["The DFT code strained the relaxed crystal in r²SCAN0. Its stresses are corrected for a coarse k-mesh by runs of r²SCAN."], "structure": {"cell": {"a": 4.726, "c": 12.909}, "sites": [["Al", "12c", 0, 0, 0.1482], ["O", "18e", 0.3064, 0, 0.25]], "relaxed_in": "r²SCAN0", "starting_structure": "a measured one from the Crystallography Open Database"}, "values": {"bulk_modulus_in_GPa": 273, "shear_modulus_in_GPa": 176, "Young's_modulus_in_GPa": 434}, "notes_on_the_results": {"notes": ["Elastic constants in GPa (atoms relaxed under strains of about 1%, x along a and y in the plane of a and b): C₁₁ = 531, C₁₂ = 174, C₁₃ = 129, C₃₃ = 535, C₄₄ = 161, C₁₄ = 22.4.", "A polycrystal, by Hill's mean: bulk modulus 273 GPa, shear modulus 176 GPa, Young's modulus 434 GPa, Poisson's ratio 0.24.", "Held at the hybrid's lattice and not its own, and with its atoms relaxed, r²SCAN gives a bulk modulus of 278 GPa and a shear modulus of 174 GPa."]}, "run_times": {"this_calculation": ["r²SCAN relaxation in a fixed cell for the elastic constants (10 atoms, 6×6×6 k-mesh, 4 steps): 9 s on 4 vCPUs (AMD EPYC).", "r²SCAN relaxation in a fixed cell for the elastic constants, 4 runs (10 atoms, 6×6×6 k-mesh, 5 steps): 6 to 7 s each on 16 vCPUs (AMD EPYC), summing to 26 s.", "r²SCAN0 relaxation in a fixed cell for the elastic constants, 4 runs (10 atoms, 50 k-points, 4 steps): 29 to 52 s each on 16 vCPUs, summing to 2.6 min.", "r²SCAN single point for the elastic constants, 8 runs (10 atoms): from 2 s (50 k-points) to 4 s (6×6×6 k-mesh) on 4 vCPUs (AMD EPYC), summing to 24 s.", "Together these used 50 vCPU-minutes."]}}